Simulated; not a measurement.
{"formula": "Cs2AcScTe4", "space_group": "P2/m", "property": "spin–orbit splittings at the band edges", "method": {"name": "r²SCAN with spin–orbit coupling", "program": "dft", "known_error": "In our tests on 11 semiconductors with no atom heavier than tellurium, r²SCAN's split-off energies were typically 5% under the measured ones (in Carrier and Wei, arXiv:cond-mat/0403409), while its gaps are usually too narrow, and its spin splittings have had only one test against measurement (Sakano et al., arXiv:1205.3005)."}, "notes": ["The bands, and so the gap, were made self-consistent with spin–orbit coupling, with no atom moved.", "The crystal has an inversion, which with time reversal keeps every level twofold, so no band's spins are split.", "The remaining notes are on the crystal's structure and ground state.", "The gap in r²SCAN+rVV10 is typically 20 to 30% too narrow, by our tests.", "With spin–orbit coupling a gap in r²SCAN+rVV10 is usually too narrow, so it needn't be nearer the real one than the gap without."], "caution": "Some of these results are doubtful; see the notes after them.", "structure": {"cell": {"a": 8.004, "b": 4.592, "c": 9.242, "beta": 106.46}, "sites": [["Cs", "1a", 0, 0, 0], ["Cs", "1e", 0.5, 0.5, 0], ["Sc", "1f", 0, 0.5, 0.5], ["Ac", "1g", 0.5, 0, 0.5], ["Te", "2m", 0.2037, 0, 0.6859], ["Te", "2n", 0.239, 0.5, 0.302]], "relaxed_in": "r²SCAN+rVV10", "starting_structure": "a calculated one from the Alexandria database"}, "values": {"r²SCAN_gap_without_the_coupling_eV": 1.49, "r²SCAN_gap_with_the_coupling_eV": 1.22, "valence_top_at": "Γ", "conduction_bottom_at": "Γ", "valence_spin_splitting_meV": 0, "valence_spin_splitting_coefficient_α_eV_Å": 0, "conduction_spin_splitting_meV": 0, "conduction_spin_splitting_coefficient_α_eV_Å": 0}, "ground_state": {"method": "r²SCAN+rVV10", "program": "dft", "energy_above_hull_meV_per_atom": 48, "magnetic_order": "none"}, "notes_on_the_results": {"notes": ["Without the coupling, the valence edge at Γ has three levels within 310 meV. With it, the second pair of levels there lies 222 meV lower than the first, and the third 809 meV lower. The closest fit to one threefold level has a split-off energy of 654 meV. That doesn't count as a value, since levels so far apart may be unrelated, and fit by chance.", "Without the coupling, the conduction edge isn't a threefold level that lies clear of the other bands, so it gets no split-off energy."]}, "run_times": {"this_property": ["r²SCAN single point, 2 runs (8 atoms): 24 s (32 k-points) and 49 s (120 k-points) on 4 vCPUs (Intel Xeon).", "r²SCAN single point with band energies (8 atoms, 32 k-points, bands at 88 k-points): 19 s on 16 vCPUs (Intel Xeon).", "r²SCAN single point with band energies (8 atoms, 32 k-points, bands at 19 k-points): 21 s on 4 vCPUs (Intel Xeon).", "r²SCAN+SOC single point with band energies (8 atoms, 32 k-points, with a search for the band edges over many further k-points): 9.2 min on 16 vCPUs (Intel Xeon).", "Together these used 2.6 vCPU-hours."]}}